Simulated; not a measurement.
{"formula": "BaAsS2", "space_group": "P2_1/c", "property": "phonon spectrum", "method": {"name": "harmonic phonons by finite displacements in r²SCAN+rVV10", "program": "Our DFT code for the forces and phonopy 4.13 for the interpolation, with our own scripts for the force constants and sums", "known_error": "In our tests of r²SCAN, 11 of 136 crystals with a measured structure had an imaginary mode, and in 7 crystals whose lowest mode was at 20i to 73i cm⁻¹, VASP's lay within 9 cm⁻¹ of it."}, "notes": ["The force constants are from frozen waves at 8 distinct wavevectors, on a superlattice that is at least 11 Å across.", "The LO–TO splitting is from Born charges and ε∞ found by perturbation theory in our DFT code with r²SCAN.", "The optical frequencies at Γ are without the shift of the longitudinal modes.", "The zone's boundary is listed only where a wave doubles the cell.", "The dispersion's lines are in the reciprocal axes of the conventional cell, and run from Γ up to the wave that doubles the primitive cell. A point with * is interpolated, which is least sure for the lowest branches, and can make a real mode imaginary. At ζ = 0 the longitudinal modes have their shift for that direction.", "A negative frequency is an imaginary one.", "Wavevectors q are in the reciprocal axes of the conventional cell.", "The remaining notes are on the crystal's structure and ground state.", "The gap in r²SCAN+rVV10 is typically 20 to 30% too narrow, by our tests."], "caution": "Some of these results are doubtful; see the notes after them.", "structure": {"cell": {"a": 5.675, "b": 8.088, "c": 9.677, "beta": 95.41}, "sites": [["Ba", "4e", 0.1176, 0.0357, 0.2684], ["As", "4e", 0.4768, 0.1534, 0.9713], ["S", "4e", 0.135, 0.724, 0.5059], ["S", "4e", 0.3893, 0.1255, 0.742]], "relaxed_in": "r²SCAN+rVV10", "starting_structure": "a calculated one from the Alexandria database"}, "values": {"has_imaginary_modes": true, "most_imaginary_frequency_cm-1": -28, "most_imaginary_at": "q = (1/2, 0, 1/2)", "highest_frequency_cm-1": 383, "optical_frequencies_at_gamma_cm-1": [-16, 14, 48, 54, 56, 59, 63, 68, 72, 86, 89, 97, 98, 98, 106, 107, 107, 115, 116, 130, 131, 147, 154, 162, 164, 171, 175, 178, 185, 185, 193, 230, 232, 233, 238, 253, 260, 325, 330, 333, 333, 357, 360, 372, 376], "highest_longitudinal_frequency_at_gamma_cm-1": 383, "frequencies_at_zone_boundary_cm-1": {"q = (1/2, 0, 1/2)": [-28, -28, 53, 53, 56, 56, 65, 65, 72, 72, 78, 78, 90, 90, 97, 97, 106, 106, 112, 112, 120, 120, 137, 137, 151, 151, 162, 162, 163, 163, 175, 175, 185, 185, 235, 235, 242, 242, 259, 259, 336, 336, 346, 346, 364, 364, 369, 369], "q = (1/2, 1/2, 1/2)": [-28, -28, 51, 51, 52, 52, 59, 59, 65, 65, 81, 81, 92, 92, 95, 95, 110, 110, 116, 116, 120, 120, 145, 145, 147, 147, 162, 162, 163, 163, 178, 178, 180, 180, 235, 235, 242, 242, 258, 258, 338, 338, 343, 343, 365, 365, 365, 365], "q = (1/2, 0, 0)": [-26, -23, 44, 44, 60, 61, 64, 64, 65, 71, 77, 79, 84, 94, 96, 102, 102, 110, 111, 114, 121, 124, 132, 146, 147, 154, 158, 162, 163, 166, 173, 178, 185, 187, 232, 238, 240, 242, 251, 265, 335, 339, 341, 354, 356, 359, 369, 374], "q = (1/2, 1/2, 0)": [-26, -26, 45, 45, 55, 55, 59, 59, 65, 65, 77, 77, 89, 89, 101, 101, 108, 108, 117, 117, 122, 122, 144, 144, 151, 151, 160, 160, 164, 164, 176, 176, 182, 182, 234, 234, 242, 242, 258, 258, 338, 338, 346, 346, 355, 355, 371, 371], "q = (0, 1/2, 1/2)": [-20, -20, 42, 42, 46, 46, 55, 55, 65, 65, 76, 76, 87, 87, 90, 90, 97, 97, 107, 107, 112, 112, 130, 130, 158, 158, 161, 161, 172, 172, 185, 185, 190, 190, 231, 231, 237, 237, 257, 257, 329, 329, 336, 336, 366, 366, 370, 370], "q = (0, 0, 1/2)": [-16, -16, 33, 33, 35, 35, 55, 55, 60, 60, 68, 68, 93, 93, 97, 97, 102, 102, 106, 106, 116, 116, 130, 130, 151, 151, 164, 164, 172, 172, 182, 182, 194, 194, 231, 231, 237, 237, 257, 257, 331, 331, 334, 334, 364, 364, 380, 380], "q = (0, 1/2, 0)": [-4, -4, 38, 38, 41, 41, 61, 61, 70, 70, 75, 75, 80, 80, 82, 82, 95, 95, 108, 108, 115, 115, 136, 136, 159, 159, 164, 164, 174, 174, 182, 182, 190, 190, 231, 231, 238, 238, 258, 258, 326, 326, 338, 338, 360, 360, 372, 372]}, "dispersion_cm-1": {"(ζ, 0, 0)": {"ζ = 0": [-16, 0, 0, 0, 14, 48, 54, 56, 59, 63, 68, 72, 86, 89, 97, 98, 104, 106, 107, 107, 116, 116, 130, 133, 147, 154, 163, 164, 171, 175, 178, 185, 188, 193, 230, 232, 237, 245, 253, 260, 325, 333, 333, 357, 360, 360, 372, 376], "ζ = 1/4*": [-22, -13, 26, 27, 54, 57, 59, 62, 63, 68, 72, 75, 78, 92, 93, 101, 104, 105, 108, 113, 121, 124, 135, 138, 144, 152, 161, 162, 167, 172, 178, 180, 186, 188, 231, 235, 241, 244, 252, 262, 332, 333, 338, 356, 358, 360, 370, 375], "ζ = 1/2": [-26, -23, 44, 44, 60, 61, 64, 64, 65, 71, 77, 79, 84, 94, 96, 102, 102, 110, 111, 114, 121, 124, 132, 146, 147, 154, 158, 162, 163, 166, 173, 178, 185, 187, 232, 238, 240, 242, 251, 265, 335, 339, 341, 354, 356, 359, 369, 374]}, "(0, ζ, 0)": {"ζ = 0": [-14, 0, 0, 0, 14, 48, 54, 56, 59, 65, 68, 72, 86, 89, 97, 98, 98, 106, 107, 107, 115, 116, 131, 138, 154, 162, 164, 170, 171, 175, 178, 185, 185, 196, 230, 232, 233, 241, 253, 260, 325, 330, 333, 340, 357, 360, 372, 376], "ζ = 1/4*": [-11, 10, 21, 23, 37, 50, 54, 58, 62, 62, 69, 74, 82, 89, 90, 92, 100, 103, 105, 109, 113, 116, 132, 138, 155, 161, 164, 166, 173, 175, 179, 184, 186, 195, 230, 231, 235, 240, 255, 259, 326, 328, 335, 340, 358, 360, 372, 375], "ζ = 1/2": [-4, -4, 38, 38, 41, 41, 61, 61, 70, 70, 75, 75, 80, 80, 82, 82, 95, 95, 108, 108, 115, 115, 136, 136, 159, 159, 164, 164, 174, 174, 182, 182, 190, 190, 231, 231, 238, 238, 258, 258, 326, 326, 338, 338, 360, 360, 372, 372]}, "(0, 0, ζ)": {"ζ = 0": [-16, 0, 0, 0, 20, 48, 54, 56, 59, 63, 68, 85, 86, 89, 97, 98, 99, 106, 107, 107, 116, 116, 130, 131, 147, 154, 164, 165, 171, 175, 178, 185, 193, 195, 230, 232, 235, 237, 253, 260, 325, 333, 333, 333, 360, 372, 376, 383], "ζ = 1/4*": [-17, 10, 18, 20, 29, 46, 46, 59, 59, 62, 67, 80, 89, 91, 97, 100, 101, 102, 106, 107, 116, 117, 130, 131, 148, 153, 164, 164, 171, 174, 180, 184, 194, 195, 230, 232, 235, 238, 255, 259, 327, 332, 333, 334, 360, 369, 378, 382], "ζ = 1/3*": [-18, -6, 23, 26, 36, 42, 46, 59, 59, 62, 67, 76, 91, 92, 96, 100, 100, 102, 106, 107, 116, 117, 130, 131, 149, 152, 164, 164, 171, 174, 181, 183, 194, 195, 231, 232, 236, 237, 255, 258, 329, 332, 334, 334, 361, 367, 379, 382], "ζ = 1/2": [-16, -16, 33, 33, 35, 35, 55, 55, 60, 60, 68, 68, 93, 93, 97, 97, 102, 102, 106, 106, 116, 116, 130, 130, 151, 151, 164, 164, 172, 172, 182, 182, 194, 194, 231, 231, 237, 237, 257, 257, 331, 331, 334, 334, 364, 364, 380, 380]}}, "density_of_states": {"bin_width_cm-1": 20, "percent_of_modes": [0, 2, 8, 10, 9, 10, 4, 6, 10, 6, 0, 6, 6, 1, 0, 0, 6, 4, 7, 0], "percent_imaginary": 3.9}, "mean_frequency_cm-1": null, "zero_point_energy_meV_per_atom": null, "vibrational_entropy_J_per_K_mol_atoms": null, "isochoric_heat_capacity_J_per_K_mol_atoms": null}, "ground_state": {"method": "r²SCAN+rVV10", "program": "our DFT code", "energy_above_hull_meV_per_atom": 27, "magnetic_order": "none"}, "notes_on_the_results": {"notes": ["There are imaginary modes at 8 of the 8 wavevectors that were calculated. The lowest calculated mode is 28i cm⁻¹ at q = (1/2, 0, 1/2). It has 93% of its kinetic energy on As, and moves the atoms mostly along b. As moves furthest. So the crystal would distort at 0 K, unless zero-point motion prevents it. Heat can make such a structure stable, which harmonic phonons can't show.", "The sums over the modes don't count as values, since they need every mode to be real. With every imaginary mode, which is 3.9% of all, taken as a real one of the same size, the sums over the zone give a mean frequency of 165 cm⁻¹, a zero-point energy of 30.6 meV per atom, and at 298 K an entropy of 37.6 and a heat capacity of 23.3 J/(K·mol of atoms). The lowest gap in the spectrum runs from 197 to 230 cm⁻¹."]}, "run_times": {"this_property": ["Our DFT code, r²SCAN+rVV10 single point, 109 runs: from 10 s (16 atoms, 64 k-points) to 39 s (32 atoms, 32 k-points) on 16 vCPUs, summing to 46 min.", "Our DFT code, r²SCAN DFPT permittivity and Born charges with their ground state (16 atoms, 40 k-points, further k-points of its own for the field's response): 86 s on 16 vCPUs (Intel Xeon).", "phonopy, phonon spectrum and thermal properties from given force constants (16 atoms): 3 s on 4 vCPUs (AMD EPYC).", "phonopy, phonon density of states from given force constants (16 atoms): 2 s on 4 vCPUs (AMD EPYC).", "phonopy, phonon dispersion from given force constants (16 atoms): 2 s on 4 vCPUs (AMD EPYC).", "Together these used 13 vCPU-hours."]}}